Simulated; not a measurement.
{"formula": "BaB2S4", "space_group": "P2_1/c", "property": "refractive index and optical absorption", "method": {"name": "r²SCAN by independent particles, moved to HSE06's gap, without excitons, local fields, phonons or spin–orbit coupling", "program": "dft", "known_error": "In our tests on 54 crystals with direct gaps over 1.2 eV, it missed the refractive index measured below the gap by 3% on average, while Abbe numbers were about a quarter too high, and absorption near the edge was often only half the measured."}, "notes": ["The onsets share the error of HSE06's gap. In our tests on 150 semiconductors to which it gave 1 to 4 eV, HSE06 missed the measured gap by 0.3 eV on average, and was up to about 1 eV too narrow in ionic ones.", "The remaining notes are on the crystal's structure and ground state.", "The gap in r²SCAN is typically 20 to 30% too narrow, by our tests."], "caution": "The crystal's structure or ground state is in some doubt; see the notes after the results.", "structure": {"cell": {"a": 6.811, "b": 14.491, "c": 6.16, "beta": 110.57}, "sites": [["Ba", "4e", 0.1889, 0.1027, 0.316], ["B", "4e", 0.2748, 0.7296, 0.8087], ["B", "4e", 0.4625, 0.5848, 0.5594], ["S", "4e", 0.0987, 0.7354, 0.9959], ["S", "4e", 0.2813, 0.0093, 0.8503], ["S", "4e", 0.3611, 0.603, 0.8096], ["S", "4e", 0.4782, 0.1951, 0.0686]], "relaxed_in": "r²SCAN", "starting_structure": "a guess, made by putting other elements into another crystal's structure, and relaxing or resizing it with learned potentials"}, "values": {"refractive_index_at_long_wavelengths": 2.22, "electronic_permittivity": 4.92, "refractive_index_at_589_nm": 2.29, "refractive_index_at_589_nm_by_polarisation": {"at 55° from a": 2.26, "at 35° from c": 2.29, "along b": 2.32}, "birefringence_at_long_wavelengths": 0.058, "birefringence_at_589_nm": 0.067, "abbe_number": 24, "onset_of_direct_absorption_at_1_per_μm_eV": 4.03, "onset_above_band_gap_eV": 0.37, "onset_of_direct_absorption_at_10_per_μm_eV": 4.62, "direct_absorption_at_589_nm_per_μm": 0, "efficiency_of_an_ideal_solar_cell_0.5_μm_thick_by_direct_absorption_percent": 0.2}, "ground_state": {"method": "r²SCAN", "program": "dft", "energy_above_hull_meV_per_atom": 12, "magnetic_order": "none"}, "notes_on_the_results": {"notes": ["Every transition is moved up by 0.68 eV, which makes the least direct gap 3.66 eV, as in HSE06. That is also its band gap.", "The transition across r²SCAN's least direct gap, at Γ, is weak: its Kane energy 2|p|²/m is 0.25 eV, as a mean over polarisations. That is summed over the 2 transitions within about 0.03 eV of the lowest. The first transition at that point whose mean Kane energy is 1 eV or more lies 1.91 eV higher.", "Direct absorption that is under 1 per μm, but can still matter in a thick piece, begins at the least direct gap of 3.66 eV.", "Some polarisation reaches 1 per μm at 3.72 eV, and at 4.12 eV all of them do, a spread of 0.40 eV. The first polarisation lies along b and the last at 49° from c, 90° apart.", "Up to 11 eV, the mean ε₂, smoothed by 0.1 eV, has a peak of 9.6 at 7.6 eV.", "The remaining notes are on the crystal's structure and ground state.", "The crystal lies 12 meV per atom above another structure of this formula, a measured one (COD 1510637) in space group Cc."]}, "run_times": {"this_property": ["HSE06 single point with band energies (28 atoms, 18 k-points, bands at 7 k-points): 20 s on 32 vCPUs (AMD EPYC).", "r²SCAN single point with independent-particle optics (28 atoms, 30 k-points, 209 bands, k·p interpolation between the k-points): 2.1 min on 4 vCPUs (AMD EPYC).", "r²SCAN single point with independent-particle optics (28 atoms, 30 k-points, 1 k-point for the optics, 71 empty bands): 15 s on 16 vCPUs (AMD EPYC).", "Together these used 23 vCPU-minutes."]}}